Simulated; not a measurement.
{"formula": "La4Bi4O3S8F", "space_group": "I-42m", "property": "orbital make-up of the electronic states", "method": {"name": "r²SCAN+rVV10, with Löwdin's projections of the states", "program": "our DFT code", "known_error": "In our tests on 61 crystals, our DFT code and VASP agreed within 0.05 eV on a centre and 1 point on a share nine times in ten, but another choice of orbitals often changes a share by 10 to 60% of itself, and typically moves a centre by 0.1 eV, or by 0.3 for an early metal's d and 0.7 for a metal's p."}, "notes": ["Our DFT code projects the states on free atoms' orbitals, made orthogonal by Löwdin's method, and our own script averages over energy, so counts and shares are approximate.", "A shell's centre is the mean energy of the middle 80% of its filled states, over all its element's atoms, and its marks are the means around their 10% and 90% points. Its count includes its share of the bonds, so a formally empty shell has one too.", "What a shell has below the lowest energy that is counted, as in the 2s bands of N, O and F, is left out, so its count can be short.", "Energies are from the Fermi level, and states are counted down to −12 eV, or −17 for Bi 6s. A shell may have gaps between its marks, so its centre is a mean and needn't be a level. Weight in a distant band can pull a mark far out, and the centre too.", "Densities of states are of both spins, and are converged to about 5%, except beside narrow peaks and in dips. Those at the Fermi level are averaged over about 0.1 eV, so beside a steep edge they take in its tail.", "The rest of the states lies in shells that aren't named, such as most elements' outer s, or in no orbital, as between the atoms. Most metals' empty p shells aren't projected on, so their neighbours' counts and shares take in part of that weight.", "The d shell of La is wide enough to take in part of the neighbours' states, so its weight in the filled states and at the Fermi level can be too high.", "The f shell of La is empty in the free atom, so its count is mixed in from other states, and its weight in the filled states and at the Fermi level depends much on the projection.", "These states are calculated without spin–orbit coupling, which would split Bi 6p."], "values": {"filled_shells": {"La 5d": {"electrons_per_atom": 1.2, "centre_eV": -4.33, "lower_mark_eV": -6.6, "upper_mark_eV": -2.9}, "La 4f": {"electrons_per_atom": 0.2, "centre_eV": -3.45, "lower_mark_eV": -5.5, "upper_mark_eV": -2.3}, "Bi 6s": {"electrons_per_atom": 1.9, "centre_eV": -11.48, "lower_mark_eV": -14.8, "upper_mark_eV": -5.0}, "Bi 6p": {"electrons_per_atom": 2.0, "centre_eV": -4.56, "lower_mark_eV": -6.2, "upper_mark_eV": -1.5}, "O 2p": {"electrons_per_atom": 4.7, "centre_eV": -3.89, "lower_mark_eV": -4.9, "upper_mark_eV": -2.7}, "S 3p": {"electrons_per_atom": 4.6, "centre_eV": -3.53, "lower_mark_eV": -5.6, "upper_mark_eV": -2.2}, "F 2p": {"electrons_per_atom": 5.4, "centre_eV": -7.29, "lower_mark_eV": -7.3, "upper_mark_eV": -6.6}}, "states_at_the_fermi_level_per_eV_per_atom": 0.19, "mean_states_per_eV_per_atom_in_ranges_from_the_fermi_level": {"−1.5 to 0 eV": 0.033, "−0.3 to 0 eV": 0.13, "0 to 0.3 eV": 0.23, "0 to 1.5 eV": 0.18}, "shares_at_the_fermi_level_percent": {"Bi 6p": 72, "S 3p": 10, "La 5d": 2, "Bi 6s": 1, "La 4f": 1, "the rest": 14}, "states_at_the_fermi_level_per_eV_per_atom_of_its_element": {"La 5d": 0.016, "La 4f": 0.006, "Bi 6s": 0.007, "Bi 6p": 0.68, "O 2p": 0.006, "S 3p": 0.047, "F 2p": 0.002}}, "structure": {"cell": {"a": 5.727, "c": 27.076}, "sites": [["La", "8i", 0.2396, 0.2396, 0.0489], ["Bi", "8i", 0.2492, 0.2492, 0.3115], ["O", "2a", 0, 0, 0], ["O", "4c", 0, 0.5, 0], ["S", "8i", 0.2461, 0.2461, 0.4057], ["S", "8i", 0.245, 0.245, 0.1916], ["F", "2b", 0, 0, 0.5]], "relaxed_in": "r²SCAN+rVV10", "starting_structure": "a calculated one from the Materials Project"}, "ground_state": {"method": "r²SCAN+rVV10", "program": "our DFT code", "energy_above_hull_meV_per_atom": 2, "magnetic_order": "none"}, "notes_on_the_results": {"notes": ["Within 1.5 eV of the Fermi level the density of states, per eV and atom and averaged over about 0.1 eV, is highest (0.25) at +0.15 eV. Unaveraged, it is under 0.002, as in a gap or a very light band, from about −1.62 to −0.52 eV.", "The remaining notes are on the crystal's structure and ground state.", "The ground state's Fermi level lies about 0.5 eV above a gap of about 1.1 eV, with 1 electron between them for every 20 atoms.", "Spin–orbit coupling takes the ground state's density of states at the Fermi level from 0.19 to 0.15 per eV per atom."]}, "run_times": {"this_property": ["Our DFT code, r²SCAN+rVV10 single point with density of states (20 atoms, 7×7×7 k-mesh, 12×12×12 k-mesh for the density of states): 2.2 min on 16 vCPUs (AMD EPYC)."]}}